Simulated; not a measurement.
{"formula": "ZnSnP2", "space_group": "I-42d", "property": "the electronic and static permittivities, Born charges and optical vibrations at Γ", "method": {"name": "the dielectric response, starting from the crystal as relaxed in LDA", "program": "our DFT code", "run_in": "LDA", "as_run": ["Our DFT code calculated the response to a field and the vibrations at Γ by perturbation theory in LDA, for the relaxed crystal. The k-mesh may be coarse for the vibrations. It wasn't refined further, since a small error in their forces would change the static permittivity by under 4%."], "by_quantity": ["birefringence: LDA, of the electrons alone, at long wavelengths; in size", "refractive index: LDA, of the electrons alone, at long wavelengths"], "in_general": "Perturbation theory gives the electronic permittivity and, except in most magnets, the Born charges. Where it can't take the ground state's functional, another stands in. Harmonic vibrations give the ions' part. Against measurements, r²SCAN's electronic permittivity was typically 5% off (HSE06's 2%), at worst 31% high or 66% low, and the top frequency 3%. Across 120 crystals, r²SCAN's static permittivity was typically 4% off below 20, and 21% above. Our DFT code gives the electrons' response and force constants. A repeat uses VASP. Our own scripts take slopes where runs give only forces or Berry phases, impose symmetry and sum rules, find the modes, and apply Gonze and Lee's formulas.", "caveats": ["In our tests r²SCAN's ε∞ was 7% above measurement in GaAs, but 29% in Cu₂O, whose band edge has d states."]}, "notes": ["Our DFT code calculated the response to a field and the vibrations at Γ by perturbation theory in LDA, for the relaxed crystal. The k-mesh may be coarse for the vibrations. It wasn't refined further, since a small error in their forces would change the static permittivity by under 4%."], "caution": "Some of these results are doubtful; see the notes after them.", "structure": {"cell": {"a": 5.571, "c": 11.183}, "sites": [["Zn", "4a", 0, 0, 0], ["Sn", "4b", 0, 0, 0.5], ["P", "8d", 0.224, 0.25, 0.125]], "relaxed_in": "LDA", "starting_structure": "a calculated one from the Materials Project"}, "values": {"electronic_permittivity": 12.66, "static_permittivity": 14.7, "refractive_index": 3.558, "birefringence": 0.011, "lowest_optical_vibration_at_Γ_in_cm⁻¹": 81, "highest_vibration_at_Γ_without_the_longitudinal_shift_in_cm⁻¹": 358, "highest_vibration_at_Γ_with_the_longitudinal_shift_in_cm⁻¹": 358}, "notes_on_the_results": {"notes": ["Electronic permittivity ε∞, with the ions held: 12.69 in the plane of a and b and 12.61 along c, with a mean of 12.66. Well below the gap and above the vibrations, the mean gives a refractive index of 3.558, and the birefringence is 0.011, with the lower index for a field along c. In LDA, whose gaps are usually too narrow, the least direct gap is only 0.81 eV, so the index and the figures that follow from it may be too large. In our tests r²SCAN's ε∞ was 7% above measurement in GaAs, but 29% in Cu₂O, whose band edge has d states.", "Born charges in e, as means over directions: Zn +1.57, Sn +2.48, P −2.03.", "Static permittivity, with the ions free and the cell held: 14.6 in the plane of a and b and 14.8 along c, with a mean of 14.7. Of the 1.99 that the ions add to the mean, 1.05 comes from the vibration at 324 cm⁻¹ (kinetic energy 75% P and 17% Zn) and 0.66 from that at 325 cm⁻¹ (74% P, 15% Zn and 11% Sn). The polar vibrations' mean frequency, weighted by what each adds and taken over inverse squares, is 325 cm⁻¹. That leaves out those under 324 cm⁻¹, which together add only 0.09.", "Optical vibrations at Γ, without the longitudinal shift, in cm⁻¹: 81* (×2), 100*, 104, 114* (×2), 178* (×2), 205, 307, 307, 324* (×2), 325*, 331* (×2), 334* (×2), 337, 356, 358*. Those marked * are infrared-active. The lowest one's kinetic energy is 50% Sn, 32% Zn and 17% P, and the highest one's 87% P. With the field that a long polar wave brings, the highest frequency in any direction is 358 cm⁻¹."], "on_the_method": {"caveats": ["In LDA, whose gaps are usually too narrow, the least direct gap is only 0.81 eV, so the index and the figures that follow from it may be too large."]}}, "run_times": {"this_calculation": ["Our DFT code, LDA DFPT Γ-point phonons, permittivity and Born charges with their ground state (8 atoms, 147 k-points, 3,072-point non-uniform k-mesh for the field's response in a reduced basis): 6.2 min on 16 vCPUs (AMD EPYC)."]}}